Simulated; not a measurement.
{"what": "Modifying a surface, as before an etch: added HF, on a rearranged form of amorphous SiO₂ with OH", "coverage": "6 HF molecules in the cell, which is 4.1 per nm²", "series": "The coverage changes, through 1, 2, 4, 6 and 8 in the cell.", "method": "Plane-wave PAW DFT in our DFT code, with a smooth cutoff centred on 570 eV, a Γ-centred 2×2 mesh, a dipole correction, and Gaussian smearing of 0.02 eV, extrapolated to zero. Slabs and gases were relaxed in r²SCAN+rVV10. RPBE, rev-vdW-DF2 and HSE06 are single points on the r²SCAN+rVV10 structures and lattice, and of those only rev-vdW-DF2 has dispersion. The cell keeps the untreated lattice, so a modified layer can be strained. Energies have no zero-point, thermal or spin–orbit terms, and none is a barrier. Each slab's energy had a search for lower electronic states, spin-polarised ones included (a lighter one in HSE06). Each gas is the lowest of a few shapes, in each functional's own lowest spin, which needn't be the measured ground state.", "starting_surface": "H₁₂O₆₀Si₂₉, over 145.1 Å². The slab was cut from a glass that the learned potential PET-MAD-S 1.6 quenched from the melt, and that r²SCAN+rVV10 relaxed to zero stress. Its lower part is held, and the cut bonds there are capped with H or OH. That potential chose which silanols to condense, and annealed the top, and r²SCAN+rVV10 then chose among several forms. This is one patch of 1.5 nm² of one glass, whose sites differ from each other and from other patches'. It has strained small rings, and hollows about 5 Å deep. All that, and any count in its name, describes the surface as it was first made. A further search with nothing added, on learned potentials and then in DFT, found a rearranged form, which is the start here. Its energy against the first, in eV a cell, is -1.62 in r²SCAN+rVV10, -2.00 in RPBE and -1.62 in rev-vdW-DF2. Back bonds broken: 3 Si–O. New ones: 2 Si–O. Atoms other than H, N, O, S and halogens that lie over 1.2 Å from the first places that they best match: 4 Si (up to 2.2 Å). Its top, from which heights count, lies 0.6 Å above the first form's. A real surface needn't have this form.", "search": "Basin hopping with short anneals, on the learned potentials PET-MAD-XS and PET-MAD-S (1.6), which have no spin, tried 7,510 structures, with the added atoms on the surface, in its bonds and beneath it. From the lowest, 400 more were tried on another learned potential. The lowest from a search that began on the surface as it was first made was a start and a candidate too. The lowest structures at a neighbouring coverage (after a further search) and with other added elements were also tried here, first on a learned potential. The structure shown was missed by this coverage's own search, and found by a further search from a neighbouring coverage's lowest. The surface's own atoms could move, but none was added or lost. A structure didn't count if a molecule had come off (but for a hydride that hydrogen bonds hold), if two like added atoms had bonded, if one lay among the held atoms, or if it stood over 6 Å above the starting top. DFT calculated 25 of them and relaxed 19, with PET-MAD-S choosing the optimiser's steps. The lowest in this cell needn't be the real surface's form, nor one that it can reach.", "known_errors": "This surface's values haven't been checked against measurements. On elemental metals, r²SCAN+rVV10 overbound 14 measured adatoms by a mean 12% of their bonds (0.41 eV), and RPBE erred by 5%. Against nine measured enthalpies of reactions among main-group gases, the bare electronic energies were off by a mean 2% (0.16 eV) in r²SCAN+rVV10, 8% in RPBE, 5% in rev-vdW-DF2 and 2% in HSE06. Against four of tungsten's fluorides, which also lack spin–orbit coupling, r²SCAN+rVV10 overbound by a mean 7% (0.9 eV). Removal energies haven't been checked against measurements, and aren't etch rates. They can jump by several eV between coverages, with how well the hole heals. Of about 1,600 whose remaining atoms another calculation also reached, a fifth were over 10% lower with the rest in its lowest known form. RPBE's removal energies can be far below the others'. In one test each on Si, TiN and HfO₂, relaxing the slabs in RPBE at its own volume raised them by 1, 5 and 19% (up to 0.65 eV), which closed under a fifth of that difference. A second search, twice as hard and from another seed, ended over 0.05 eV a cell above or below the first in 3 of 78 plain overlayers, and in 33 of 76 rebuilt layers. Those 33 differed by a median 3% of the mean reaction energy (0.04 eV), and four by over 10%. On the same structures and one k-point, VASP differed from our DFT code by a mean 0.7% in both 173 reaction energies (0.01 eV) and 100 removal energies (0.03 eV). Lower structures can still have been missed. A rebuilt layer's shift of levels depends on the structure that its search ended in, which all the methods share. In 76 such layers a second search moved it by a mean 22% (0.24 eV) in r²SCAN+rVV10, and by up to 2 eV, with a change of sign. It moved 78 plain overlayers' shifts by a mean 4%, and seven of those by 0.05 to 0.5 eV.", "lowest_structure_in_r²SCAN+rVV10": "Back bonds broken in the cell: 6. Added atoms that lie beneath a neighbour, other than H on N, O or a halogen: 0. Atoms other than H, N, O, S and halogens that lie over 1.2 Å from the starting places that they best match: 3 Si (up to 2.3 Å). Still whole: 0 of the 6 HF. These changes count from the rearranged start. Of the back bonds of the surface as it was first made it breaks fewer (4), so some may only undo that rearrangement. New bonds to the starting surface's terminal groups aren't counted, though those can take part. Formed, and still on the surface: 3 H₂O.", "reaction_energies_eV (negative is downhill)": [{"reaction": "HF(g) → HF(surface, split or whole)", "mean_from_the_starting_surface": {"r²SCAN+rVV10": -1.0, "RPBE": -0.66, "rev-vdW-DF2": -0.9, "HSE06": -0.83}, "methods_on_its_sign": "they agree", "mean_from_4_to_6_in_the_cell": {"r²SCAN+rVV10": -0.83, "RPBE": -0.59, "rev-vdW-DF2": -0.76, "HSE06": -0.69}}], "taking_off_an_atom": {"about": "The energy to take one atom of the surface into the gas, alone or with ligands from within 5 Å. PET-MAD-S ranked up to 12 unlike atoms that have enough within that reach, mostly with only their own and the nearest others, and DFT relaxed what the easiest of those left behind. That had no further search, so each value is an upper bound on its reaction's energy in this cell. A lone atom was taken from a modified site. Bonds and moves are net changes, since a like atom can drop into the hole. Only these products were tried.", "from_this_surface": [{"leaves_as": "SiF₄(g)", "its_unpaired_electrons_in_r²SCAN+rVV10": 0, "energy_eV": {"r²SCAN+rVV10": 4.54, "RPBE": 3.63, "rev-vdW-DF2": 4.06, "HSE06": 4.26}, "methods_on_the_sign": "they agree", "bonds_cut": {"Si–O": 2, "Si–F": 2}, "net_bonds_gained_by_the_rest": {"Si–O": 1}, "its_ligands": "It had 2 of its 4 ligands, and took 2 from other atoms.", "atoms_tried": 2, "largest_move_of_the_rest_Å": 3.0}, {"leaves_as": "H₂O(g)", "its_unpaired_electrons_in_r²SCAN+rVV10": 0, "energy_eV": {"r²SCAN+rVV10": 0.82, "RPBE": 0.45, "rev-vdW-DF2": 0.8, "HSE06": 0.67}, "methods_on_the_sign": "they agree", "its_ligands": "It had 2 of its 2 ligands already.", "atoms_tried": 12, "largest_move_of_the_rest_Å": 0.57}]}, "the_modified_layer": {"about": "All in r²SCAN+rVV10, as means over each group. For the surface's own atoms, two numbers are the values before and after the modification. Bonds are judged by distance. A back bond joins two of the starting surface's atoms, other than H and terminal groups, and counts as broken once it's 25% longer or another atom has gone into it. ICOHP (more negative for a stronger covalent bond, and not a bond energy) and the bond order ICOBI come from our DFT code's own, still provisional projection, and compare only between bonds of the same elements. Bader's charges are left out where their basins are in doubt. Löwdin's depend on the projection, and show only trends.", "added_atoms": [{"atoms": "6 F, bonded to 1 Si", "height_over_those_Å": 0.6, "Bader_charge_e": -0.87, "Löwdin_charge_e": -0.48, "F–Si": {"length_Å": 1.578, "ICOHP_eV": -9.0, "ICOBI": 0.67}}, {"atoms": "6 H, bonded to 1 O", "height_over_those_Å": -0.07, "Bader_charge_e": 0.63, "Löwdin_charge_e": 0.42, "H–O": {"length_Å": 0.971, "ICOHP_eV": -9.33, "ICOBI": 0.76}}], "lowest_and_highest_added_atom_over_the_starting_top_Å": [-4.3, 0.36], "mean_distance_to_the_nearest_like_added_atom_Å": {"H": 2.7, "F": 3.3}, "the_surface's_atoms": [{"atoms": "3 O, bonded to 1 H of the added atoms", "rise_Å": -0.35, "Bader_charge_e": [-1.6, -1.39], "change_of_Löwdin_charge_e": 0.07, "back_bonds_an_atom": {"before": 1.3, "kept": 0.7, "broken": 0.7}, "kept_back_bonds": {"to": "Si", "length_Å": [1.625, 1.613], "ICOHP_eV": [-8.96, -9.32], "ICOBI": [0.754, 0.808]}}, {"atoms": "1 lifted O, bonded to 1 H of the added atoms", "rise_Å": 2.17, "Bader_charge_e": [-1.68, -1.2], "change_of_Löwdin_charge_e": 0.15, "back_bonds_an_atom": {"before": 2.0, "kept": 0.0, "broken": 2.0}}, {"atoms": "1 O, bonded to 2 H of the added atoms", "rise_Å": 0.72, "Bader_charge_e": [-1.69, -1.22], "change_of_Löwdin_charge_e": 0.14, "back_bonds_an_atom": {"before": 2.0, "kept": 0.0, "broken": 2.0}}, {"atoms": "4 Si, bonded to 1 F of the added atoms", "rise_Å": 0.12, "Bader_charge_e": [3.35, 3.37], "change_of_Löwdin_charge_e": 0.07, "back_bonds_an_atom": {"before": 3.2, "kept": 2.0, "broken": 1.2}, "kept_back_bonds": {"to": "O", "length_Å": [1.631, 1.612], "ICOHP_eV": [-8.78, -9.03], "ICOBI": [0.739, 0.759]}}, {"atoms": "1 Si, bonded to 2 F of the added atoms", "rise_Å": 0.62, "Bader_charge_e": [3.34, 3.38], "change_of_Löwdin_charge_e": 0.16, "back_bonds_an_atom": {"before": 3.0, "kept": 2.0, "broken": 1.0}, "kept_back_bonds": {"to": "O", "length_Å": [1.623, 1.601], "ICOHP_eV": [-8.9, -9.22], "ICOBI": [0.757, 0.773]}}], "broken_back_bonds_in_the_cell": 6, "held_by_hydrogen_bonds_alone": {"H₂O": 3}}, "levels_eV": {"about": "The edges are the highest filled and lowest empty levels on the mesh, from the vacuum over the top face. The whole slab's are often states of its untreated back, so the upper half's take only levels with a third or more of their weight above about the starting slab's middle, and can jump by 1 eV or more as a level crosses that share. They are a thin slab's, which may be surface states, and aren't the bulk's ionisation energy or electron affinity.", "edges": {"r²SCAN+rVV10": {"before": {"whole_slab": [-8.07, -1.61], "upper_half": [-8.07, -1.61]}, "after": {"whole_slab": [-8.31, -1.93], "upper_half": [-8.31, -1.93]}}, "HSE06": {"before": {"whole_slab": [-9.01, -1.45], "upper_half": [-9.01, -1.45]}, "after": {"whole_slab": [-9.3, -1.73], "upper_half": [-9.3, -1.73]}}}, "rise_of_the_vacuum_level_over_the_held_atoms'_potential": {"r²SCAN+rVV10": 0.36, "RPBE": 0.35, "rev-vdW-DF2": 0.35, "HSE06": 0.37}}, "other_structures": {"others_that_r²SCAN+rVV10_relaxed_to_within_0.01_to_0.2_eV_a_cell": 2, "some_with_other_sites_or_bonds (which needn't be the next lowest)": [{"r²SCAN+rVV10_energy_above_this_one_eV_a_cell": 0.21, "added_atoms": "6 F bonded to 1 Si; 6 H bonded to 1 O. Broken bonds of the surface's own: 7. New ones: 3."}, {"r²SCAN+rVV10_energy_above_this_one_eV_a_cell": 0.99, "added_atoms": "4 F bonded to 1 Si; 4 H bonded to 1 O; 2 F bonded to 1 H; 2 H bonded to 1 F. Broken bonds of the surface's own: 0."}]}, "structure": {"about": "Relaxed in r²SCAN+rVV10, in Cartesian Å, and without its 35 deepest atoms.", "cell": [[12.048, 0.0, 0.0], [-0.184, 12.041, 0.0], [0.0, 0.0, 30.0]], "added": ["F 2.04 8.80 13.50", "H 8.58 3.38 12.75", "H 4.91 4.77 12.14", "F 0.48 10.19 12.08", "F 11.70 5.16 12.00", "H 6.47 10.48 11.64", "F 11.53 0.93 11.61", "H 7.74 9.60 11.57", "F 8.32 5.12 11.52", "H 3.25 5.63 10.73", "F 4.13 3.25 9.83", "H 0.37 8.46 8.85"], "others": ["H 3.89 5.47 13.08", "O 7.97 2.65 12.88", "H 8.36 1.90 12.38", "H 6.63 3.09 12.25", "O 4.31 5.55 12.22", "Si 1.35 8.89 12.09", "O 0.42 7.59 11.96", "O 5.77 3.33 11.78", "O 7.43 10.50 11.74", "H 4.69 7.20 11.69", "H 8.27 11.81 11.45", "O 5.01 8.07 11.38", "O 8.96 0.62 11.31", "O 7.70 7.67 11.27", "H 6.73 7.71 11.20", "Si 11.65 6.48 11.13", "O 2.50 8.98 10.98", "O 10.11 6.88 10.93", "O 4.61 10.59 10.79", "Si 8.59 6.45 10.70", "Si 10.39 0.57 10.58", "Si 4.05 9.07 10.54", "O 5.43 1.06 10.39", "Si 5.52 2.68 10.34", "O 2.94 6.20 10.01", "O 10.49 11.14 9.97", "O 0.27 6.16 9.71", "Si 4.63 11.79 9.68", "O -0.05 9.05 9.48", "O 10.49 1.73 9.45", "O 6.65 3.12 9.27", "O 3.33 0.06 9.17", "O 8.27 6.08 9.15", "Si 1.71 5.92 9.01", "O 4.15 8.86 8.94", "Si 11.48 10.47 8.89", "O 0.65 11.47 8.64", "O 6.58 7.93 8.46", "O 5.57 11.31 8.44", "O 1.74 4.43 8.40", "O 7.70 0.91 8.23", "Si 2.09 0.29 8.16", "O 1.69 1.84 8.13", "O 8.11 10.42 8.11", "Si 7.43 2.49 8.01", "Si 10.29 2.32 7.97", "Si 7.88 7.09 7.95", "O 8.90 3.16 7.86", "Si 5.15 8.25 7.83", "O 1.82 7.02 7.81", "Si 6.99 11.52 7.72", "O 9.15 8.06 7.72", "O 11.55 3.27 7.60", "Si 1.12 3.22 7.53", "O 10.68 10.18 7.50", "O 4.44 6.89 7.27", "Si 9.21 9.60 7.23", "O 10.24 1.08 6.91", "O 6.50 2.62 6.69", "O 2.31 11.82 6.69", "Si 2.95 7.03 6.63", "O 5.33 9.28 6.56", "O 7.46 6.41 6.55", "O 6.86 11.43 6.10", "O 1.63 3.40 5.99", "O 4.26 3.74 5.97"]}, "beyond_DFT": {"method": "The RPA is exact exchange and the random-phase approximation's correlation on PBEsol's orbitals, in our DFT code, as single points without spin on the r²SCAN+rVV10 structures, and rSE adds renormalised single excitations. The slabs have one shifted k-point, or 2×2 where that needed a large correction, and 10 Å or more of vacuum, and the response a cutoff of 200 eV, with our DFT code's own corrections for the mesh and that cutoff. A 2×2 mesh moved three such energies by at most 2%, and six with large corrections by 1 to 22% (about 0.02 eV at most). 400 eV moved three on Si(100) by about 1%. These values haven't been checked against measurements.", "k_mesh": "1×1", "reaction": "HF(g) → HF(surface, split or whole)", "mean_from_the_starting_surface_eV": {"RPA": -0.84, "RPA+rSE": -0.96}}, "run_times": ["r²SCAN+rVV10 relaxation of the starting surface in our DFT code, with other functionals' single points, 2 runs (101 atoms): 621 to 780 s each on 16 vCPUs (AMD EPYC).", "r²SCAN+rVV10 relaxations of a gas in our DFT code, with other functionals' single points, 3 runs (2 to 5 atoms): 69 to 1,851 s each on 8 vCPUs (AMD EPYC).", "relaxations with the treatment undone, on the learned potential PET-MAD-S (1.6): 31 s on 16 vCPUs (AMD EPYC 9755).", "HSE06 single points in our DFT code, from r²SCAN+rVV10's states (101 atoms): 789 s on 32 vCPUs (Intel Xeon).", "basin hopping on the learned potentials PET-MAD-XS and PET-MAD-S (1.6), 4 runs (113 atoms): 2,769 to 4,794 s each on 16 vCPUs (AMD EPYC).", "random changes to structures, with no calculation, 2 runs: 7 to 8 s each on 4 vCPUs (AMD EPYC).", "relaxations with a learned potential, and not DFT, 5 runs (113 atoms): 2 to 54 s each on one shared H100.", "r²SCAN+rVV10 relaxations of a coverage's candidates in our DFT code, with other functionals' single points, 2 runs (113 atoms): 1,549 to 5,723 s each on 16 vCPUs (AMD EPYC, AMD EPYC 9755).", "r²SCAN+rVV10 relaxations of the surfaces that products leave behind, in our DFT code, with other functionals' single points (110 atoms): 2,732 s on 16 vCPUs (AMD EPYC).", "HSE06 single points in our DFT code, from r²SCAN+rVV10's states (113 atoms): 91 s on one H100.", "the RPA on PBEsol's orbitals, in our DFT code, 2 runs (101 to 113 atoms): 63 to 69 s each on one H100.", "the RPA on PBEsol's orbitals, in our DFT code (2 atoms): 10 s on one H200."]}